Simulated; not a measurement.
{"property": "core-level binding energies and their shifts (XPS)", "surface": "AlN(10-10), with one OH on each top Al and one H on each top N", "species": "HfCl4 (hafnium tetrachloride), adsorbed whole. Its Hf is bonded to 2 O of the surface. It accepts 2 hydrogen bonds.", "structure_from": "r²SCAN+rVV10 in our DFT code relaxed it, after a search with a learned potential. It's the lowest structure found in which the adsorbate stays whole, and its reactions, which may lead lower, weren't searched for. In that functional it lies at -2.44 eV from the clean slab and the free adsorbate.", "series": ["Core levels after adsorption of the compounds MCl4 on AlN(10-10), with one OH on each top Al and one H on each top N, changing the central atom M", "Core levels after adsorption of HfCl4 on AlN(10-10), changing how the surface is ended"], "slab": "The slab was cut from the bulk crystal, with 4 bilayers and the same ending on its back. That and the lowest 2 bilayers are held. The best arrangements from annealing with the learned potential PET-MAD-S were at most 0.01 eV lower in DFT. Here its cell has 48 Al, 48 N, 12 O, 24 H, Hf and 4 Cl in all, on 0.93 nm², which makes 1.08 of the added species per nm². The clean face is metastable, as a rearranged form of a slab of 132 atoms lies about 1.3 eV lower in r²SCAN+rVV10.", "definition": "A binding energy is the energy that takes one electron out of that atom's core shell, with the other electrons relaxed and the nuclei held, as in the main line of an X-ray photoelectron spectrum (XPS). It counts from the clean face's vacuum level, with the substrate's own lines held where they are on the clean face, as spectra are aligned in practice. A measured spectrum counts from the sample's Fermi level, and so lies several eV lower, so it's the distances between the lines here, the substrate's included, that compare with one. A shift is this line less the other, so that a positive one is a higher binding energy. Its initial-state part is the change in the depth of the shell's Kohn–Sham level without a hole, and its final-state part is the rest, which is negative where the hole is better screened. Satellites, multiplets and vibrations are left out.", "method": "Plane-wave PAW DFT in VASP 6.6.1, in r²SCAN, HSE06 and PBEsol, all on that one structure, with a cutoff of 450 eV, real-space projectors, Gaussian smearing of 0.05 eV, the Γ point, and the Coulomb kernel cut off across the vacuum. The PAW files are Al_GW, N_GW, O, H, Hf_sv_GW and Cl_GW. Each energy is the difference of two self-consistent total energies, with and without the hole (ΔSCF). The hole is spherical and has no spin, and the rest of the core is frozen. The runs have no spin. The electron leaves the slab. Our own classical correction turns the thin slab, with a hole in every cell, into a thick solid with one hole. It treats the hole as a charge in a layered dielectric (after Komsa and Pasquarello, Phys. Rev. Lett. 110, 095505, 2013), whose permittivity is the slab's own answer to a field in r²SCAN. With a hole the bands' fillings are held, with few or no empty bands, so VASP's warnings of too few bands and of their order are expected. The energy is minimised until a step gains under 3 meV, or for at most 16 steps (twice, if those still gain over 30), in PBEsol from the ground state's orbitals, and then in each other functional from the last one's. That aims at the state which grows out of the ground state, though where the hole pulls an empty level down, electrons can drift into it. Charges are Bader's, from critic2, and count the hole's own. They're only a rough guide to a shift, since a hole makes its atom's basin swell, and the border between two atoms of one element moves easily. So a species' gain of Bader electrons overstates what the hole draws from the slab, most of all where its atom is bonded to the surface. A bond here is a distance within about 0.4 Å of the sum of two covalent radii.", "scale": "The calculation gives only differences, so each functional is made to match one measured line of each element, which no shift depends on: Hf 4f7/2 at 14.2 eV from the Fermi level in hafnium (as given by the X-Ray Data Booklet), with HSE06 made to match r²SCAN on HfCl4 gas instead; Cl 2p3/2 at 207.39 eV in HCl gas (as given by Beach, 1985); O 1s at 539.9 eV in H2O gas (as given by Ozaki et al., 2016); Al 2p3/2 at 72.7 eV from the Fermi level in aluminium (as given by Preobrajenski et al., 2021), with HSE06 made to match r²SCAN on AlCl3 gas instead; N 1s at 405.52 eV in NH3 gas (as given by Jana and Herbert, 2023). ", "known_errors": "Our lab check was on OH, water and small molecules on oxides, half of them on TiO₂. r²SCAN missed 14 measured shifts between two lines of one element in one sample by 0.30 eV on average, or 11% of their mean size (HSE06 by 0.31 eV and PBEsol by 0.29 eV), and by 1.1 at most, and had the right sign in 14 of the 14 of 0.2 eV or more. It missed 4 distances between lines of unlike elements by 0.34 eV on average, or 0.16% (HSE06 by 0.26 eV and PBEsol by 0.53 eV), and by 0.5 at most. That met our own marks. It had no case like this one, with such a species on this sort of substrate, so these values' errors may be larger. A transition metal's own line in a compound is less sure: r²SCAN missed 6 measured shifts of Ti, Cr, Fe and Co between gases by 0.45 eV on average, or 18% (HSE06 by 0.30 eV). The scale of Hf and Al is set in a metallic crystal, and carries over to other materials less well. On such scales r²SCAN's binding energies of gases were off from measurements by -0.1 to +0.1 eV for Sn, -1.2 to -0.3 eV for Ti, -1.1 to -0.3 eV for Cr, +0.3 to +0.4 eV for Fe and +0.2 to +0.9 eV for Co (at most 0.3%), and no other element was tested. A distance between such a line and another element's has that error too, and shifts between like compounds should be surer. On the molecules by which we chose the PAW files, r²SCAN's shifts differed on average from those of all-electron PySCF, whose whole core relaxes, by 0.04 eV for Hf (2%; 3 molecules; 0.25 eV in the final-state part alone), 0.09 eV for Cl (3%; 7 molecules; 0.03 eV in the final-state part alone), 0.03 eV for O (2%; 8 molecules; 0.05 eV in the final-state part alone), 0.15 eV for Al (6%; 6 molecules; 0.09 eV in the final-state part alone) and 0.04 eV for N (1%; 8 molecules; 0.02 eV in the final-state part alone). In tests on a few insulators and semiconductors, a line moved by 0.03 eV on average and 0.16 at most with the holes twice as far apart, at the same coverage (21 holes, in PBEsol); by 0.03 eV on average and 0.10 at most with a thicker slab (9 holes, in PBEsol); by 0.01 eV on average and 0.08 at most with a finer k-mesh (15 holes, in PBEsol); by 0.03 eV on average and 0.13 at most with a cutoff of 600 eV and exact projectors (9 holes, in r²SCAN). Between our thin slabs of one compound, the distance of the substrate's own lines from each other varies by up to about 0.4 eV (0.7 in SrTiO₃). No shift of a surface species from a free molecule was checked against measurements, and such a one also has the error of the face's vacuum level. The lines are for this coverage, and include the field of the species in the other cells. In three PBEsol tests outside metals, a quarter of the coverage moved a line by 0.14 to 0.37 eV, or 14 to 27% of the species' change to the vacuum level. A line also depends on its structure: bonds 0.02 Å shorter moved one molecule's Hf 4f by 0.22 eV.", "substrate": {"about": "Its own lines are of a hole on one atom near the clean slab's middle, which is only 6 Å under its outermost atoms, moved by their initial-state shifts to the mean of that element's atoms there.", "binding_energy_eV": {"Al 2p3/2": {"r²SCAN": 78.35, "HSE06": 78.31, "PBEsol": 78.13}, "N 1s": {"r²SCAN": 401.78, "HSE06": 401.89, "PBEsol": 401.87}}, "electronic_permittivity_in_the_slab's_middle_in_r²SCAN": 4.1, "change_of_the_vacuum_level_from_the_clean_face's_in_r²SCAN_eV": 1.58}, "lines": [{"line": "Hf 4f7/2", "atom": "Hf1", "which_is": "Hf in HfCl4, bonded to 4 Cl, and to 2 O of the surface", "atoms_like_it_with_itself": 1, "bond_lengths_ang": {"Cl": [2.35, 2.35, 2.43, 2.49], "surface O": [2.23, 2.23]}, "height_over_the_clean_face's_outermost_heavy_atom_ang": 1.7, "binding_energy_eV": {"r²SCAN": 21.95, "HSE06": 21.96, "PBEsol": 21.48}, "shifts": [{"from": "free HfCl4's Hf bonded to 4 Cl", "eV": {"r²SCAN": -2.32, "HSE06": -2.31, "PBEsol": -2.41}, "initial-state_part_in_r²SCAN_eV": -1.3, "final-state_part_in_r²SCAN_eV": -1.02}], "in_r²SCAN": {"bader_charge_without_and_with_the_hole_e": [2.49, 2.52], "species'_gain_of_bader_electrons_with_the_hole": 0.22, "correction_for_the_hole's_images_already_included_eV": 4.22}}, {"line": "Cl 2p3/2", "atom": "Cl2", "which_is": "Cl in HfCl4, bonded to Hf", "atoms_like_it_with_itself": 4, "bond_lengths_ang": {"Hf": [2.35]}, "height_over_the_clean_face's_outermost_heavy_atom_ang": 3.1, "binding_energy_eV": {"r²SCAN": 203.18, "HSE06": 203.19, "PBEsol": 203.19}, "shifts": [{"from": "free HfCl4's Cl bonded to Hf", "eV": {"r²SCAN": -2.95, "HSE06": -2.96, "PBEsol": -2.95}, "initial-state_part_in_r²SCAN_eV": -2.0, "final-state_part_in_r²SCAN_eV": -0.95}], "in_r²SCAN": {"bader_charge_without_and_with_the_hole_e": [-0.62, 0.1], "species'_gain_of_bader_electrons_with_the_hole": 0.13, "range_of_the_like_atoms'_initial-state_shifts_from_this_one_eV": [0.0, 0.16], "correction_for_the_hole's_images_already_included_eV": 4.34}}, {"line": "O 1s", "atom": "O3", "which_is": "surface O bonded to H and Al, and to Hf of the species", "atoms_like_it_with_itself": 2, "bond_lengths_ang": {"H": [0.98], "Al": [1.77], "species Hf": [2.23]}, "hydrogen_bonds": ["donated to O, 1.93 Å from the H"], "height_over_the_clean_face's_outermost_heavy_atom_ang": 0.0, "binding_energy_eV": {"r²SCAN": 537.05, "HSE06": 537.03, "PBEsol": 536.94}, "in_r²SCAN": {"bader_charge_without_and_with_the_hole_e": [-1.49, -0.9], "correction_for_the_hole's_images_already_included_eV": 3.95}}], "agreement_of_the_functionals": {"shifts_whose_sign_they_agree_on": 2, "shifts_whose_sign_they_disagree_on": 0, "their_mean_span": "0.06 eV, or 2% of the shifts' mean size"}, "clean_face's_top_atoms'_binding_energies_in_r²SCAN_eV": ["O bonded to H and Al, 0.0 Å deep: 536.44"], "structure": {"about": "In Å, with z along the outward normal. The atoms with lines are numbered, and the rest of the species and the slab's nearest atoms follow.", "cell_ang": [[10.556, 0.0, 0.0], [-4.685, 8.773, 0.0], [0.0, 0.0, 26.0]], "atoms": ["Hf1 0.00 0.00 0.00", "Cl2 -1.59 -0.93 1.46", "O3 -1.32 -0.70 -1.65", "Cl 1.16 -2.17 -0.40", "Cl 1.65 0.80 1.46", "Cl -1.13 2.13 -0.31", "H -2.10 -1.18 -1.29", "Al -1.63 -0.23 -3.33", "O 1.32 0.71 -1.65", "H -0.29 -2.66 -2.41", "H 2.38 -1.23 -2.41", "H 0.04 3.20 -2.41", "H -2.67 1.75 -2.41", "H -1.22 5.25 -0.90", "H -3.68 3.93 -0.90", "H 2.15 1.09 -1.28", "O -3.77 -2.06 -1.68", "N 0.01 -0.01 -4.21", "N -2.52 1.43 -3.38", "N -2.72 -1.47 -4.22", "N -0.18 -2.96 -3.39", "N 2.56 -1.49 -3.39", "O -0.67 5.26 -1.69", "O -3.99 3.48 -1.69", "N 0.22 2.90 -3.38", "Al 0.90 -1.67 -4.22", "Al 1.10 1.24 -3.33", "H -4.39 -2.34 -1.00", "Al -1.84 -3.13 -4.22", "Al -4.35 -1.70 -3.28"]}, "run_times": ["the ground state of a slab in VASP, in PBEsol and then r²SCAN and then HSE06, with its answer to a field (137 atoms): 1,063 s on 16 vCPUs (AMD EPYC).", "a core hole of a slab in VASP, in PBEsol and then r²SCAN and then HSE06, 3 runs (137 atoms): 720 to 733 s each on 16 vCPUs (AMD EPYC, Intel Xeon)."]}